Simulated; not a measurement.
{"formula": "SmPt4In", "space_group": "F-43m", "property": "optical response and colour of a metal", "method": {"name": "r²SCAN", "program": "our DFT code", "known_error": "In our tests on 21 metals, its reflectance near 633 nm missed the measured one by 4 percentage points in the median, but by 19 to 28 in copper, TiN and AuAl₂, and in an earlier test by 38 in VN."}, "notes": ["The spectrum is that of independent particles, without local fields or spin–orbit coupling. The free electrons' damping isn't calculated, but taken as 0.1 eV. The transitions between bands are smeared by 0.1 eV, and their lifetimes, which would smooth peaks and dips, are left out.", "A reflectance is a flat surface's at normal incidence, and the colour is that of its mirror reflection in daylight. They and ε are means over polarisations. The film is free-standing and has that mean ε, and the sunlight is AM1.5G. The sphere is far smaller than the wavelength, and a value for a range is a mean over photon energy. The dip is the lowest clear local minimum from 390 to 750 nm, and its place is only rough.", "The 4f electrons of Sm are held in the core, so every transition from or to them is missing.", "The lowest plasmon is taken as the first energy at which ε₁ rises through zero with an ε₂ under 2, or under 5 if that zero is sharp. The strongest peak of energy loss can lie far higher. Over 8 eV ε₁ often grazes zero, so the plasmon can be many eV wide, and another zero could have counted. Its energy hasn't been tested against measurement.", "The remaining notes are on the crystal's structure and ground state.", "Sm is calculated as trivalent, with its 4f electrons held in the core, so their moment and levels are left out. Its PAW file is pslibrary's, regenerated with an added f projector that was set by agreement with VASP.", "The ground state's values with spin–orbit coupling are our DFT code's without it, plus the changes that VASP finds in r²SCAN, since our DFT code can't add it with our PAW files that hold 4f electrons in the core."], "values": {"unscreened_plasma_energy_of_free_electrons_eV": 3.57, "lowest_plasmon_eV": 12.88, "interband_onset_eV": null, "reflectance_percent": {"450 nm": 59, "550 nm": 60, "633 nm": 56, "650 nm": 55}, "permittivity_at_633_nm": {"ε1": 7.6, "ε2": 28}, "dip_in_reflectance": {"wavelength_nm": 690, "reflectance_percent": 53}, "interband_ε2": {"0.5 eV": 64, "0.75 eV": 48, "1 eV": 26, "1.25 eV": 31, "1.5 eV": 25, "2 eV": 28, "3 eV": 14, "5 eV": 7.2}, "colour_CIELAB": {"L*": 81, "a*": -4, "b*": 1, "C*": 4}, "sunlight_absorbed_by_an_opaque_piece_percent": 42, "daylight_through_a_10_nm_film_percent": 15, "absorption_of_a_small_sphere_in_water_um2_per_um3": {"400 to 700 nm": 13, "700 to 1350 nm": 4.6}, "mean_interband_ε2_from_800_to_2500_nm": 39}, "structure": {"cell": {"a": 7.623}, "sites": [["Sm", "4a", 0, 0, 0], ["Pt", "16e", 0.6245, 0.6245, 0.6245], ["In", "4c", 0.25, 0.25, 0.25]], "relaxed_in": "r²SCAN", "starting_structure": "a calculated one from the Materials Project"}, "ground_state": {"method": "r²SCAN", "program": "our DFT code", "energy_above_hull_meV_per_atom": 0, "magnetic_order_without_4f_moments": "none"}, "notes_on_the_results": {"notes": ["The mean ε₁ first rises through zero at 0.41 eV, but with an ε₂ of 69 that is too damped to count as a plasmon. The lowest zero that is sharp, or has little loss, is the plasmon at 12.88 eV.", "Up to 8 eV, the mean ε₂ of the transitions between bands has a local peak of 77 at 0.6 eV. It is already over 1 at 0.3 eV, the lowest energy that is looked at, so no onset is given. A clear window, in which it stays under 1 just above the plasmon, is looked for only where the plasmon lies under 5 eV.", "Between 0.5 and 5 eV, a small sphere of it in water absorbs with its most prominent peak at 3.66 eV, where its cross-section for each volume is 37 μm² per μm³ and ε is −1.5 + 10i. By 5 eV that cross-section has risen further, to 72. The sphere's plasmon needs ε₁ near −3.5 and a small ε₂."]}, "run_times": {"this_property": ["Our DFT code, r²SCAN single point with independent-particle optics (6 atoms, 8×8×8 k-mesh, 58 empty bands): 2.3 min on 4 vCPUs (AMD EPYC)."]}}